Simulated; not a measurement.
{"formula": "Fe3Ir", "space_group": "P2/m", "property": "magnetocrystalline anisotropy and orbital moments", "method": {"name": "r²SCAN with spin–orbit coupling, in the projected form, by second variation, summed by tetrahedra, without the spins' canting", "program": "dft", "known_error": "On 20 ferromagnetic metals in our tests, given their measured structures and orders, it had the measured easy direction for 16 and the anisotropy constant within a factor of two for 10, but another order can reverse its sign. r²SCAN has no unique form for spins that can tilt. On 60 random magnets with small cells, in the DFT code but with smearing, older PAW data and coarser k-meshes, the spin–orbit part in its multicollinear form, which we trust less, differed from the projected form's by a median of 21%, and had the other sign for 6."}, "notes": ["These values belong to the calculated collinear order, which may well not be the real one, and another order would have others.", "The anisotropy field is 2K/M, the magnetic hardness is √(K/μ₀M²), and the bound on the energy product is for a coercivity as large as that field.", "With so heavy an element, second variation can be a third off a self-consistent result.", "The anisotropy is for 0 K, and includes the dipolar energy. We haven't tested the orbital moments against measurements.", "An element's sites are numbered as they come in the structure.", "The remaining notes are on the crystal's structure and ground state.", "r²SCAN puts the magnetic metals Cr, Fe and Co too low in energy beside many of their compounds, so one that has been made can seem unstable, most of all where that element is among its competing phases.", "The magnetic orders were compared without spin–orbit coupling, which is strong on Ir, and can change which is lowest.", "r²SCAN can give a metal moments that are too large, or that the real one lacks, and can choose the wrong order."], "structure": {"cell": {"a": 2.624, "b": 4.105, "c": 4.83, "beta": 100.53}, "sites": [["Fe", "1a", 0, 0, 0], ["Fe", "2n", 0.2424, 0.5, 0.7573], ["Ir", "1g", 0.5, 0, 0.5]], "relaxed_in": "r²SCAN", "starting_structure": "a calculated one from the Alexandria database"}, "values": {"anisotropy_constant_MJ_per_m3": 1.89, "anisotropy_energy_meV_per_magnetic_atom": 0.2, "easy_axis": "b", "hard_axis": "[1 0 0.06]", "direction_is_clear_of_the_k_point_error": true, "anisotropy_field_T": 2.2, "magnetic_hardness_parameter": 0.71, "bound_on_the_energy_product_kJ_per_m3": 942, "spin_magnetisation_T": 2.18, "orbital_moments_μB": {"spins along b": {"Fe1": 0.103, "Fe2": 0.067, "Ir": 0.106}, "spins along [0.13 0 1]": {"Fe1": 0.066, "Fe2": 0.088, "Ir": 0.11}}}, "ground_state": {"method": "r²SCAN", "program": "dft", "energy_above_hull_meV_per_atom": 61, "magnetic_order": "ferromagnetic"}, "notes_on_the_results": {"notes": ["Spin–orbit coupling is added to the collinear state by second variation. In r²SCAN the spin moments within atomic spheres are Fe1 2.96, Fe2 3.02, Ir 0.91 μB. The magnetic atoms are taken to be those of Fe1 and Fe2.", "The easiest direction is b. Spins along [0.13 0 1] cost 0.202 meV per magnetic atom more, and along [1 0 0.06], the hardest, 2.938. The barrier between the first two is K = 1.89 MJ/m³, to within about 0.12 from the k-points and how they are summed.", "In meV per magnetic atom, the energy along [0.13 0 1] less that along b is made of +0.210 from spin–orbit coupling in second variation with smearing, −0.012 from removing the smearing and +0.004 from the dipolar fields between the atoms (without a sample's shape). Half the change in each element's spin–orbit energy is Fe −0.049, Ir +0.173. That splits what two elements cause together equally between them, and would add up to the first part if second order were exact. Here the shares add up to +0.123, which is far from it, so they are at best a rough guide to which element causes the anisotropy.", "Orbital moments are means over a site's atoms, projected on orthogonalised (Löwdin) atomic orbitals, in second variation, and positive where parallel to the atom's spin.", "The dipolar part is summed over the spin density of the run without spin–orbit coupling. It leaves out each atom's field on itself, taking an atom to be all the points that lie nearest to it.", "In its projected form, r²SCAN sees the spin density only along the direction that is being tested, so a tilt of the spins away from that direction has no exchange field. Symmetry lets the spins cant when they lie along some of these directions. The projected form leaves out the energy of that canting, which can exceed the whole anisotropy, and reverse its sign.", "The finest k-mesh has 24,192 points. The directions' energies are summed on it by tetrahedra, which have no smearing but converge more slowly with the k-mesh. The density, the spin and orbital moments and the elements' shares have a Gaussian smearing of 0.1 eV. The PAW data and the cutoff, of 627 eV, are the defaults of the DFT code.", "The remaining notes are on the crystal's structure and ground state.", "The crystal lies 61 meV per atom above another structure of this formula, one built by analogy with a form of Fe₃Co, in space group P4/mmm."]}, "run_times": {"this_property": ["r²SCAN single point (4 atoms, 896 k-points, spin-polarised): 25 s on 4 vCPUs (Intel Xeon).", "NumPy and SciPy, dipolar sum over the spin density: 2 s on 4 vCPUs (Intel Xeon).", "r²SCAN single point with force-theorem magnetic anisotropy, continued from the converged state, 2 runs (4 atoms, 896 k-points, spin-polarised): 4.0 min (7,168-point k-mesh for the non-self-consistent bands) and 11 min (24,192-point k-mesh for the non-self-consistent bands) on 4 vCPUs (Intel Xeon).", "Together these used 63 vCPU-minutes."]}}